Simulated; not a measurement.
{"formula": "CuIn2SbO6", "space_group": "R3", "property": "Bader charges", "method": {"name": "r²SCAN, with Bader's analysis of the density", "program": "our DFT code", "known_error": "In our tests on over 100 crystals, our DFT code's and VASP's mean charges of an element differed by 0.01 e in the median, and by about 0.3 e at most, in perchlorates, where our DFT code's match a calculation with all the electrons."}, "notes": ["A Bader charge is not an oxidation state: in a salt it's usually smaller, and in an alloy it also counts how the atoms share the space.", "Our own script averages the atoms' charges, and gives any maximum of the density on a bond between two like atoms of a non-metal or metalloid to those atoms.", "Electrons between the atoms, as in an electride, count as an atom's unless the density has a maximum there.", "The values leave out spin–orbit coupling.", "The remaining notes are on the crystal's structure and ground state.", "r²SCAN binds monovalent Cu in oxides too weakly against divalent Cu and the metal, by about 0.1 eV for each Cu atom in our test against measurement. So it makes Cu₂O unstable against CuO and Cu, though the real one is stable.", "r²SCAN puts Cu's and Ag's filled d levels too high, so such a compound's gap is typically 0.8 to 1.5 eV too narrow, and can close."], "values": {"mean_charges_e": {"Cu": 0.75, "In": 1.98, "Sb": 2.97, "O": -1.28}, "mean_basin_volumes_Å3": {"Cu": 13.3, "In": 12.1, "Sb": 9.3, "O": 13.1}}, "structure": {"cell": {"a": 5.434, "c": 14.708}, "sites": [["Cu", "3a", 0, 0, 0], ["In", "3a", 0, 0, 0.2318], ["In", "3a", 0, 0, 0.7456], ["Sb", "3a", 0, 0, 0.4368], ["O", "9b", 0.0073, 0.3579, 0.168], ["O", "9b", 0.0104, 0.7209, 0.3459]], "relaxed_in": "r²SCAN", "starting_structure": "a calculated one from the Alexandria database"}, "ground_state": {"method": "r²SCAN", "program": "our DFT code", "energy_above_hull_meV_per_atom": 92, "magnetic_order": "none"}, "notes_on_the_results": {"notes": ["The remaining notes are on the crystal's structure and ground state.", "Spin–orbit coupling takes the ground state's density of states at the Fermi level from 0.13 to 0.00 per eV per atom."]}, "run_times": {"this_property": ["Our DFT code, r²SCAN single point with Bader charges (10 atoms, 9×9×9 k-mesh): 12 s on 16 vCPUs (AMD EPYC)."]}}